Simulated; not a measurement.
{"material": "amorphous As₁₁Se₄₈Te₃₀S₁₁", "family": "infrared chalcogenide glasses", "design": {"base": "Se", "second": "Te", "second_percent": 30, "third": "S", "third_percent": 11, "fourth": "As", "fourth_percent": 11}, "nominal_atomic_percent": {"As": 11.0, "S": 11.0, "Se": 48.0, "Te": 30.0}, "method": "One cell of this glass. A learned potential (a NEP) made a melt of about 100 atoms at 1400 K. The DFT code then cooled it on r²SCAN+rVV10's own forces, from 1200 to 300 K at 14 K/ps under 0.3 GPa, at Γ, with large-core PAW datasets, a cutoff of 300 eV, a smearing of 0.15 eV, steps of 7 fs and a loose convergence of the electrons. It then relaxed the atoms and the volume at 0 K, with its usual datasets. One cell's values scatter about the glass's. The load was chosen to bring six trial glasses near their measured densities when a learned potential cooled them. So fast a quench leaves more disorder than a real glass has, and the composition may really crystallise or unmix. The DFT code calculated the cells in r²SCAN+rVV10 at Γ, without spin. A cell counts as relaxed if no force is over 0.15 eV/Å. A learned potential proposes how the ions follow a strain or a field, and directions in which it slides are pinned. That can leave one cell's modulus a fifth too high. The moduli are Voigt's averages, an upper bound. Neighbours are counted within 0.4 Å of the sum of their covalent radii but not across four-membered rings, and their means are over the atoms. The mean bond length averages each kind of bond's median. The formation energy is from the elements' crystals, in the same build and at the same cutoff but on their own k-meshes, with no correction. The electrons' responses are plain r²SCAN's. ε∞ and the Born charges are by perturbation theory, on a shifted 2×2×2 mesh. The spectrum is the DFT code's, of independent electrons on a 2×2×2 mesh, with the empty bands raised by HSE06's shift. Tauc's line is fitted where α is 100,000 to 400,000 per cm. The index is at 1550 nm, from that spectrum alone. The index leaves out the defects' absorption, below the Tauc gap or under 0.25 eV in r²SCAN. From that cut up to the foot of the range of Tauc's fit, or to 0.2 eV above the cut if that is higher, ε₂ is capped by a curve of Tauc's form, (1 − cut/E)², which is scaled to meet the spectrum there, so that ε₂ falls to zero with no step. That shape is a choice. The cut, and the share of ε₂ that the cap keeps, are the whole glass's. A nearly gapless cell's index can be a fifth from the others'. In plain r²SCAN this cell's gap is 0.93 eV at Γ, but 0.87 eV on the spectrum's mesh, so a gap at Γ overstates its band gap.", "check_against_measurements": "None of these values has been checked against measurements.", "atoms_in_the_cell": {"As": 12, "S": 11, "Se": 49, "Te": 31}, "density_g_per_cm3": 4.6, "youngs_modulus_gpa": null, "mean_coordination": 2.175, "mean_bond_length_angstrom": 2.484, "formation_energy_ev_per_atom": 0.065, "refractive_index": 3.068, "tauc_gap_ev": 1.249, "bulk_modulus_gpa": null, "shear_modulus_gpa": null, "electronic_dielectric_constant": 9.405, "hse06_gap_between_levels_at_gamma_ev": 1.36, "failures": ["It gave no ions' response. The learned potential, which proposes the ions' moves, kept sliding into other minima."], "structure_relaxed_by_dft": {"cubic_cell_side_angstrom": 14.853, "positions_angstrom": {"As": [[5.759, 12.237, 2.756], [12.302, 1.54, 11.142], [9.423, 3.827, 13.24], [0.256, 1.491, 9.117], [1.079, 3.818, 4.534], [5.753, 8.789, 6.69], [5.653, 4.085, 1.823], [5.653, 10.037, 10.37], [2.282, 8.664, 9.667], [8.952, 0.961, 11.185], [11.195, 5.761, 7.327], [11.839, 9.823, 0.672]], "S": [[11.312, 12.966, 3.676], [2.135, 6.655, 13.495], [0.766, 9.445, 0.202], [4.737, 5.73, 0.603], [14.257, 11.792, 5.87], [11.969, 13.298, 14.679], [2.437, 14.394, 13.544], [9.062, 0.593, 1.406], [6.763, 11.571, 11.593], [12.894, 11.838, 0.907], [9.978, 12.348, 11.983]], "Se": [[7.648, 6.953, 13.435], [2.132, 0.261, 10.114], [4.96, 6.517, 9.236], [11.133, 2.673, 14.502], [8.223, 14.609, 3.284], [6.905, 10.8, 5.983], [12.424, 7.727, 6.625], [4.723, 12.989, 4.849], [2.571, 5.384, 3.422], [6.083, 1.359, 7.407], [9.707, 13.679, 10.223], [4.912, 8.777, 12.254], [9.005, 9.75, 2.563], [4.041, 10.812, 1.815], [7.371, 2.895, 14.135], [6.22, 8.038, 4.348], [1.76, 4.761, 8.26], [8.701, 13.927, 14.729], [0.985, 14.51, 3.695], [11.629, 3.363, 9.704], [2.418, 7.99, 0.385], [12.511, 9.372, 13.281], [4.608, 4.359, 4.072], [9.053, 6.522, 10.101], [9.584, 5.956, 14.369], [4.926, 14.106, 1.467], [14.503, 5.521, 5.374], [3.882, 2.534, 1.119], [1.204, 0.613, 0.157], [6.514, 1.384, 3.564], [3.579, 11.391, 10.052], [0.374, 8.604, 4.194], [13.482, 4.73, 1.654], [6.56, 0.824, 10.952], [9.83, 12.626, 5.327], [1.14, 13.846, 11.835], [12.118, 12.673, 12.539], [0.707, 13.601, 1.534], [3.537, 9.515, 6.576], [11.307, 3.911, 1.682], [1.315, 4.739, 14.195], [14.652, 2.924, 2.661], [3.134, 3.25, 13.88], [13.326, 14.825, 9.599], [12.088, 5.976, 12.192], [0.5, 8.345, 8.084], [9.505, 10.152, 0.291], [13.207, 7.177, 13.854], [11.578, 9.537, 9.871]], "Te": [[12.481, 0.496, 6.366], [0.941, 11.024, 4.131], [0.848, 12.592, 7.588], [5.87, 4.179, 8.607], [4.657, 13.168, 8.492], [9.247, 8.967, 10.744], [14.072, 5.225, 10.723], [9.808, 14.798, 6.919], [3.486, 0.234, 4.072], [6.187, 13.954, 14.05], [8.621, 5.681, 4.085], [2.74, 5.815, 10.338], [8.735, 6.505, 7.54], [0.258, 9.477, 11.146], [1.388, 10.894, 13.215], [11.089, 11.224, 8.028], [10.346, 7.599, 2.961], [10.885, 4.436, 5.046], [10.873, 9.516, 5.793], [4.098, 8.559, 3.159], [7.172, 12.128, 8.159], [6.371, 7.482, 0.731], [7.232, 2.73, 5.572], [11.957, 0.437, 3.662], [1.789, 7.281, 6.056], [14.454, 2.838, 12.038], [9.36, 2.346, 8.954], [6.315, 3.232, 11.806], [1.079, 0.41, 6.811], [5.591, 11.015, 13.708], [3.647, 2.751, 7.736]]}}, "notes_on_the_results": {"why_null": "Values of youngs_modulus_gpa, bulk_modulus_gpa and shear_modulus_gpa that aren't known to be sound are left out."}, "run_times": ["melt and quench on a learned NEP in LAMMPS, and an anneal on PET-MAD-S 1.6, of which only 4 hot melts are used here, 6 runs (97 to 103 atoms): 821 to 1,301 s each on 4 vCPUs (AMD EPYC).", "r²SCAN+rVV10 dynamics in the DFT code, for one of a quench's four stages, 16 runs (97 to 103 atoms): 273 to 456 s each on one H100.", "r²SCAN+rVV10 relaxation, 4 runs (97 to 103 atoms): 722 to 1,427 s each on 8 vCPUs (Intel Xeon).", "r²SCAN optical spectrum and HSE06 levels in the DFT code, 4 runs (97 to 103 atoms): 140 to 273 s each on 16 vCPUs (AMD EPYC, Intel Xeon).", "r²SCAN+rVV10 elastic constants in the DFT code, with the ions' moves proposed by the learned potential PET-MAD-S 1.6, 4 runs (97 to 103 atoms): 315 to 564 s each on 16 vCPUs (AMD EPYC, Intel Xeon).", "r²SCAN response to a field in the DFT code, 4 runs (97 to 103 atoms): 21 to 24 s each on one H100.", "r²SCAN+rVV10 force constants in the DFT code, along moves proposed by the learned potential PET-MAD-S 1.6, 3 runs (97 to 103 atoms): 191 to 221 s each on 16 vCPUs (AMD EPYC, Intel Xeon).", "r²SCAN+rVV10 force constants in the DFT code, with no result: 180 s on 16 vCPUs (AMD EPYC)."]}